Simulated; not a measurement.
{"formula": "AgTe2", "space_group": "Pa-3", "property": "Bader charges", "method": {"name": "r²SCAN+rVV10, with Bader's analysis of the density", "program": "our DFT code", "known_error": "In our tests on over 100 crystals, our DFT code's and VASP's mean charges of an element differed by 0.01 e in the median, and by about 0.3 e at most, in perchlorates, where our DFT code's match a calculation with all the electrons."}, "notes": ["A Bader charge is not an oxidation state: in a salt it's usually smaller, and in an alloy it also counts how the atoms share the space.", "Our own script averages the atoms' charges, and gives any maximum of the density on a bond between two like atoms of a non-metal or metalloid to those atoms.", "Electrons between the atoms, as in an electride, count as an atom's unless the density has a maximum there.", "The values leave out spin–orbit coupling."], "caution": "The crystal's structure or ground state is in some doubt; see the notes after the results.", "values": {"mean_charges_e": {"Ag": 0.18, "Te": -0.09}, "mean_basin_volumes_Å3": {"Ag": 19.9, "Te": 32.2}}, "structure": {"cell": {"a": 6.96}, "sites": [["Ag", "4a", 0, 0, 0], ["Te", "8c", 0.3872, 0.3872, 0.3872]], "relaxed_in": "r²SCAN+rVV10", "starting_structure": "a calculated one, made by putting other elements into a structure from the Materials Project or the Crystallography Open Database and relaxing it with the learned potential PET-OMat"}, "ground_state": {"method": "r²SCAN+rVV10", "program": "our DFT code", "energy_above_hull_meV_per_atom": 10, "magnetic_order": "none"}, "notes_on_the_results": {"notes": ["The remaining notes are on the crystal's structure and ground state.", "Only estimates put some other structures of this formula higher, so one may still be lower. They rest partly on a stored DFT result in our DFT code's r²SCAN, shifted by a fit to the scale of our DFT code's r²SCAN+rVV10, and partly on a structure that a learned potential relaxed, and DFT didn't."]}, "run_times": {"this_property": ["Our DFT code, r²SCAN+rVV10 single point with Bader charges (12 atoms, 250 k-points): 47 s on 4 vCPUs (Intel Xeon)."]}}